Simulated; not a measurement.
{"formula": "BaCl4", "space_group": "P-1", "property": "band gap", "method": {"name": "HSE06, without phonons or spin–orbit coupling, but for the values that name the coupling", "program": "dft", "known_error": "In our tests on 150 semiconductors to which it gave 1 to 4 eV, HSE06 missed the measured gap by 0.3 eV on average, and was up to about 1 eV too narrow in ionic ones."}, "notes": ["HSE06's band edges were sought on its k-mesh, at points where the ground state's bands lie at or near their edges, and where its own levels pointed to a narrower gap. So a place that symmetry doesn't fix is usually taken from those bands, and is only rough.", "Coordinates of k are in the reciprocal axes of the conventional cell."], "structure": {"cell": {"a": 4.993, "b": 7.545, "c": 7.916, "alpha": 110.34, "beta": 90.52, "gamma": 93.54}, "sites": [["Ba", "2i", 0.2295, 0.3955, 0.2128], ["Cl", "2i", 0.0807, 0.019, 0.7789], ["Cl", "2i", 0.2481, 0.3686, 0.5916], ["Cl", "2i", 0.2851, 0.709, 0.039], ["Cl", "2i", 0.375, 0.8603, 0.6259]], "relaxed_in": "r²SCAN+rVV10", "starting_structure": "a calculated one from the Open Quantum Materials Database"}, "values": {"band_gap_eV": 3.95, "gap_type": "indirect", "valence_top_at": "zone-boundary point k = (0.5, −0.5, 0.5)", "conduction_bottom_at": "near k = (0.17, 0.02, −0.29)", "least_direct_gap_eV": 4.0, "least_direct_gap_at": "zone-boundary point k = (0.5, −0.5, 0.5)", "band_gap_with_spin_orbit_eV": 3.94}, "ground_state": {"method": "r²SCAN+rVV10", "program": "dft", "energy_above_hull_meV_per_atom": 40, "band_gap_eV": 2.85, "magnetic_order": "none"}, "notes_on_the_results": {"notes": ["The gap with spin–orbit coupling is HSE06's, less the 0.01 eV that the coupling takes from the gap in r²SCAN on this structure."]}, "run_times": {"this_property": ["HSE06 single point with band energies (10 atoms, 45 k-points, bands at 8 k-points): 16 s on 16 vCPUs (AMD EPYC).", "r²SCAN single point (10 atoms, 36 k-points): 9 s on 4 vCPUs (AMD EPYC).", "r²SCAN single point (10 atoms, 160 k-points): 9 s on 16 vCPUs (AMD EPYC).", "r²SCAN single point with band energies (10 atoms, 36 k-points, bands at 148 k-points): 7 s on 16 vCPUs (AMD EPYC).", "r²SCAN single point with band energies (10 atoms, 36 k-points, bands at 45 k-points): 12 s on 4 vCPUs (AMD EPYC).", "r²SCAN+SOC single point with band energies (10 atoms, 36 k-points, with a search for the band edges over many further k-points): 12 s on 16 vCPUs (AMD EPYC).", "Together these used 13 vCPU-minutes.", "Of these, the runs added for a study of the band edges with spin–orbit coupling (methods run: r²SCAN, r²SCAN+SOC) used 8.9 vCPU-minutes.", "A calculation may also rest on runs that weren't added for it."]}}